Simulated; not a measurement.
{"formula": "Nb3Ni2", "space_group": "I4/mmm", "property": "Bader charges", "method": {"name": "r²SCAN, with Bader's analysis of the density", "program": "our DFT code", "known_error": "In our tests on over 100 crystals, our DFT code's and VASP's mean charges of an element differed by 0.01 e in the median, and by about 0.3 e at most, in perchlorates, where our DFT code's match a calculation with all the electrons."}, "notes": ["Sites are numbered by element in the order of the structure's list, and are given only where an element's atoms differ by 0.05 e or more.", "A Bader charge is not an oxidation state: in a salt it's usually smaller, and in an alloy it also counts how the atoms share the space.", "Our own script averages the atoms' charges, and gives any maximum of the density on a bond between two like atoms of a non-metal or metalloid to those atoms.", "Electrons between the atoms, as in an electride, count as an atom's unless the density has a maximum there."], "caution": "The crystal's structure or ground state is in some doubt; see the notes after the results.", "values": {"mean_charges_e": {"Nb": 0.43, "Ni": -0.65}, "charges_of_unlike_sites_e": {"Nb1": 0.08, "Nb2": 0.61}, "mean_basin_volumes_Å3": {"Nb": 16.0, "Ni": 13.8}}, "structure": {"cell": {"a": 3.199, "c": 14.758}, "sites": [["Nb", "2a", 0, 0, 0], ["Nb", "4e", 0, 0, 0.3831], ["Ni", "4e", 0, 0, 0.2049]], "relaxed_in": "r²SCAN", "starting_structure": "a calculated one from the Open Quantum Materials Database"}, "ground_state": {"method": "r²SCAN", "program": "our DFT code", "energy_above_hull_meV_per_atom": 105, "magnetic_order": "none"}, "notes_on_the_results": {"notes": ["The remaining notes are on the crystal's structure and ground state.", "Another structure of this formula, one built by analogy with a form of V₃Ni₂, in space group P2/m, lies 33 meV per atom below the crystal."]}, "run_times": {"this_property": ["Our DFT code, r²SCAN single point with Bader charges (5 atoms, 1,125 k-points): 10 s on 4 vCPUs (AMD EPYC)."]}}